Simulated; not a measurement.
{"formula": "MgHfZr2N", "space_group": "P4/mmm", "property": "Bader charges", "method": {"name": "r²SCAN, with Bader's analysis of the density", "program": "our DFT code", "known_error": "In our tests on over 100 crystals, our DFT code's and VASP's mean charges of an element differed by 0.01 e in the median, and by about 0.3 e at most, in perchlorates, where our DFT code's match a calculation with all the electrons."}, "notes": ["A Bader charge is not an oxidation state: in a salt it's usually smaller, and in an alloy it also counts how the atoms share the space.", "Our own script averages the atoms' charges, and gives any maximum of the density on a bond between two like atoms of a non-metal or metalloid to those atoms.", "Electrons between the atoms, as in an electride, count as an atom's unless the density has a maximum there.", "The values leave out spin–orbit coupling."], "values": {"mean_charges_e": {"Mg": 1.45, "Hf": 0.01, "Zr": 0.41, "N": -2.27}, "mean_basin_volumes_Å3": {"Mg": 6.5, "Hf": 25.6, "Zr": 22.7, "N": 13.6}}, "structure": {"cell": {"a": 4.551, "c": 4.397}, "sites": [["Mg", "1a", 0, 0, 0], ["Hf", "1c", 0.5, 0.5, 0], ["Zr", "2e", 0, 0.5, 0.5], ["N", "1d", 0.5, 0.5, 0.5]], "relaxed_in": "r²SCAN", "starting_structure": "a calculated one from the Alexandria database"}, "ground_state": {"method": "r²SCAN", "program": "our DFT code", "energy_above_hull_meV_per_atom": 65, "magnetic_order": "none"}, "run_times": {"this_property": ["Our DFT code, r²SCAN single point with Bader charges (5 atoms, 972 k-points): 18 s on 4 vCPUs (AMD EPYC)."]}}